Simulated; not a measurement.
{"material": "amorphous SiO₂/largely crystalline HfO₂ with an oxide layer of 50% Sc and 50% Y", "family": "dipole layers between amorphous silica and largely crystalline hafnia", "design": {"dopant": "Y", "codopant": "Sc", "share": 50}, "added_cations_1e14_per_cm2": {"Sc": 3.63, "Y": 3.63}, "method": "Learned potentials made this structure. NEP89 quenched the two films, and PET-MAD relaxed them, and then, with every mass set to 25 u, melted the middle of the stack at 5000 K, held it at 3200 K for 4.5 ps, cooled it to 1400 K in 9 ps and then to 100 K, and relaxed it. r²SCAN at 500 eV (PAW, Γ point, dipole correction) then relaxed it for up to 12 steps, towards 0.12 eV/Å. Atoms tagged 0 stayed where the potentials put them, and those tagged 2 moved as one body. The undoped stacks' and crystalline oxides' values were calculated beforehand in the DFT code, with the same PAW files. A threshold shift is the vacuum step of a blank, which is the same stack with a layer of HfO₂, less this stack's.", "check_against_measurements": "This method missed its check: for six elements, differences between mean shifts were 0.32 V off, where 0.25 was allowed and predicting no change gives 0.44. That supports a large change's direction, and not its size. The other quantities are unchecked. Measured with Sc alone, in other stacks: −0.05 V for a whole film of its oxide, with fixed charge taken out (Adachi et al., ECS Transactions 11(4), 157, 2007). Measured with Y alone, in other stacks: −0.14 V for 0.1 nm of its oxide, and −0.22 V for 0.7 nm (Zheng et al., IEEE Transactions on Electron Devices, 2022).", "limits": "There is no silicon channel, gate metal or fixed charge, and the layer was put at the interface by hand. The potentials have no explicit long-range electrostatics. PET-MAD's energies favour large dipoles more than r²SCAN's do, so it probably exaggerates differences between layers. The slab's free faces can set its gap. The melt's height is fixed by an assumed volume for each oxide, which the added thickness mostly repeats.", "note": "This is one small glass. Its step scatters from glass to glass by 0.6 to 1.2 V, depending on the layer, so only the mean of many is a prediction. A state's shares are as the DFT code divides it among the atoms, and another division would give other shares.", "zero_of_the_shifts": "The blank only adds HfO₂ to HfO₂, which should shift nothing, yet its vacuum step lies 0.26 ± 0.05 V from that of the stack with no layer, for an unknown cause. So the zero of these shifts is unsure by about that much, and those from the blank were mostly more negative than the measured ones.", "threshold_shift_of_all_cells_V": {"mean": -0.287, "standard_error": 0.081, "cells": 128, "mean_from_the_stack_with_no_layer": -0.023}, "r2SCAN": {"vacuum_step_hafnia_less_silica_eV": -1.345, "slab_gap_eV": 4.443, "highest_filled_state_shares": {"O": 0.95, "Si": 0.0, "Hf": 0.04, "Sc": 0.0, "Y": 0.0}, "lowest_empty_state_shares": {"O": 0.39, "Si": 0.0, "Hf": 0.5, "Sc": 0.1, "Y": 0.0}, "threshold_shift_V": -0.344, "largest_force_left_eV_per_angstrom": 0.112, "dopants": {"Sc": {"effective_coordination_number": 4.51, "oxygen_bond_angstrom": 2.05, "share_of_its_oxygens_on_Si": 0.33, "share_of_its_oxygens_on_Hf": 0.56}, "Y": {"effective_coordination_number": 5.56, "oxygen_bond_angstrom": 2.27, "share_of_its_oxygens_on_Si": 0.3, "share_of_its_oxygens_on_Hf": 0.65}}, "Si_O_Si_bridges": 43, "oxygens_on_one_Si": 10, "O_O_bonds": 0}, "structure_from_the_learned_potentials": {"cell_angstrom": [10.5, 10.5, 29.0], "elements": "O O O O O O O O O Si O O Si Si O Si Si Si O O O O O O O Si O O O O O Si O O O O O O O O O O Si Si Si O Si O O O Si O O O Si Si O O Si Si Si O Si O Si Si O O Si O Si Si O Hf O O O O O O O Hf Hf O O O Hf Hf O Hf O O O Hf Hf O Hf O O O Hf O O O O O O Hf O O O O Hf O O Hf O Hf Hf O O O O Hf O Hf O O O O O Hf O Hf Hf O Hf Hf O Hf O Hf O O O Sc O O Y Y O O O O Sc Sc O Y O O O O Y Sc", "tags": "10010001001010111010110111011000110111100011001000000010111011111011000022212112122111212112221111111212121121222111112212211211122222122122212211111111111111111111", "positions_angstrom": [[2.848, 2.524, 10.379], [7.977, 2.748, 6.862], [0.426, 9.484, 7.444], [5.144, 8.402, 13.069], [2.584, 2.646, 5.734], [4.185, 0.449, 6.195], [9.515, 9.741, 5.257], [1.773, 5.748, 9.954], [2.039, 4.202, 7.761], [7.746, 1.691, 8.057], [10.481, 10.08, 12.117], [6.371, 1.012, 7.6], [3.343, 1.83, 8.982], [0.568, 9.525, 5.818], [6.31, 6.844, 11.417], [5.085, 4.363, 9.129], [1.932, 6.515, 11.384], [9.56, 9.828, 8.232], [6.441, 10.398, 10.332], [1.297, 8.131, 5.32], [8.484, 6.103, 10.139], [4.487, 2.94, 8.467], [8.597, 4.931, 5.62], [8.789, 8.035, 11.809], [7.41, 2.171, 9.601], [1.79, 3.973, 13.116], [0.085, 3.268, 6.232], [8.307, 5.614, 12.717], [3.503, 6.76, 11.769], [8.351, 9.051, 7.476], [9.152, 0.88, 8.062], [5.559, 10.349, 6.853], [1.996, 8.792, 16.623], [1.427, 5.495, 12.562], [2.138, 6.81, 7.496], [0.937, 7.782, 11.312], [9.77, 9.289, 9.726], [5.294, 1.932, 11.6], [0.487, 3.179, 12.582], [9.245, 4.48, 8.204], [2.243, 1.184, 7.887], [7.773, 6.522, 7.571], [7.938, 6.661, 11.573], [5.37, 9.12, 14.496], [9.147, 3.828, 6.696], [1.614, 5.299, 5.438], [4.063, 3.001, 11.386], [8.038, 7.598, 5.235], [1.598, 0.23, 5.485], [6.657, 4.666, 8.831], [1.607, 3.85, 6.242], [4.051, 5.562, 8.754], [10.165, 6.702, 6.6], [6.602, 9.758, 5.714], [6.73, 1.405, 10.892], [1.216, 6.734, 6.161], [1.601, 4.053, 14.707], [3.971, 8.767, 15.326], [5.096, 9.813, 9.617], [2.69, 1.112, 6.317], [4.899, 7.606, 11.702], [3.036, 6.224, 15.97], [10.134, 8.801, 11.25], [4.564, 8.594, 10.477], [3.24, 7.735, 16.402], [8.066, 5.465, 8.752], [4.87, 4.24, 10.74], [7.717, 1.504, 12.145], [8.619, 6.443, 6.199], [5.19, 9.317, 8.085], [2.451, 5.576, 8.509], [8.099, 9.102, 5.864], [5.528, 3.931, 21.948], [4.058, 7.432, 23.335], [2.762, 2.185, 23.71], [4.233, 7.67, 17.767], [5.204, 9.181, 23.761], [6.914, 5.709, 19.973], [3.549, 2.294, 16.256], [8.057, 3.933, 21.758], [6.755, 3.749, 18.237], [6.644, 5.681, 22.239], [1.394, 2.185, 22.235], [1.702, 2.195, 20.066], [9.522, 3.994, 18.066], [1.67, 5.536, 20.169], [1.395, 9.183, 22.233], [0.258, 5.559, 18.664], [10.456, 2.181, 23.762], [2.884, 0.446, 19.515], [8.319, 0.352, 14.466], [2.763, 9.186, 23.708], [2.761, 5.688, 23.709], [4.058, 0.432, 23.338], [8.178, 3.835, 19.724], [4.318, 4.183, 17.775], [3.094, 3.929, 19.593], [6.601, 0.508, 18.144], [9.454, 2.178, 19.983], [9.15, 1.29, 17.646], [5.598, 9.282, 18.462], [2.808, 7.433, 21.751], [4.169, 9.211, 19.869], [5.203, 5.681, 23.761], [0.688, 0.876, 14.994], [8.012, 5.684, 23.714], [4.124, 2.151, 19.401], [5.179, 2.155, 17.514], [0.278, 3.934, 21.949], [6.905, 9.242, 20.106], [0.279, 7.434, 21.948], [10.456, 9.183, 23.761], [9.309, 7.433, 23.341], [6.957, 2.176, 20.203], [1.343, 0.455, 18.009], [5.773, 5.615, 18.222], [9.408, 5.657, 20.094], [0.481, 8.863, 18.139], [4.057, 3.931, 23.339], [8.058, 0.433, 21.756], [6.606, 8.591, 15.345], [8.014, 2.185, 23.716], [8.059, 7.432, 21.756], [9.554, 0.376, 15.939], [4.187, 5.753, 19.712], [6.645, 2.184, 22.241], [1.637, 9.163, 19.978], [9.741, 9.044, 16.475], [6.705, 5.664, 16.46], [2.808, 0.434, 21.752], [5.53, 0.434, 21.949], [9.31, 0.432, 23.339], [0.279, 0.433, 21.945], [1.393, 5.685, 22.235], [3.051, 7.424, 19.688], [5.204, 2.182, 23.765], [6.646, 9.183, 22.238], [8.132, 0.6, 19.56], [5.532, 7.432, 21.948], [9.308, 3.932, 23.342], [8.013, 9.186, 23.714], [8.276, 7.5, 19.66], [2.805, 3.934, 21.754], [10.455, 5.684, 23.763], [1.655, 3.992, 18.035], [0.278, 2.26, 18.536], [1.57, 7.137, 18.335], [6.374, 2.418, 15.881], [2.713, 0.318, 15.855], [9.843, 1.374, 12.964], [5.265, 0.233, 14.352], [8.704, 3.018, 14.363], [4.111, 0.168, 17.718], [9.362, 9.326, 19.392], [6.796, 1.539, 14.123], [2.792, 4.238, 16.27], [9.562, 7.116, 18.05], [8.017, 3.898, 16.299], [3.285, 3.41, 12.745], [9.295, 5.557, 15.448], [4.036, 0.507, 9.564], [6.87, 7.626, 18.159], [8.154, 7.315, 16.109], [9.657, 4.677, 13.739]]}, "structure_after_r2SCAN": {"cell_angstrom": [10.5, 10.5, 29.0], "elements": "O O O O O O O O O Si O O Si Si O Si Si Si O O O O O O O Si O O O O O Si O O O O O O O O O O Si Si Si O Si O O O Si O O O Si Si O O Si Si Si O Si O Si Si O O Si O Si Si O Hf O O O O O O O Hf Hf O O O Hf Hf O Hf O O O Hf Hf O Hf O O O Hf O O O O O O Hf O O O O Hf O O Hf O Hf Hf O O O O Hf O Hf O O O O O Hf O Hf Hf O Hf Hf O Hf O Hf O O O Sc O O Y Y O O O O Sc Sc O Y O O O O Y Sc", "tags": "10010001001010111010110111011000110111100011001000000010111011111011000022212112122111212112221111111212121121222111112212211211122222122122212211111111111111111111", "positions_angstrom": [[2.824, 2.524, 10.366], [7.977, 2.748, 6.862], [0.426, 9.484, 7.444], [5.087, 8.38, 13.089], [2.584, 2.646, 5.734], [4.185, 0.449, 6.195], [9.515, 9.741, 5.257], [1.759, 5.747, 9.946], [2.039, 4.202, 7.761], [7.746, 1.691, 8.057], [10.41, 10.066, 12.114], [6.371, 1.012, 7.6], [3.34, 1.823, 8.983], [0.568, 9.525, 5.818], [6.27, 6.818, 11.443], [5.083, 4.362, 9.134], [1.888, 6.497, 11.386], [9.56, 9.828, 8.232], [6.412, 10.382, 10.34], [1.297, 8.131, 5.32], [8.462, 6.093, 10.149], [4.489, 2.932, 8.481], [8.597, 4.931, 5.62], [8.723, 8.041, 11.79], [7.395, 2.152, 9.612], [1.723, 3.935, 13.107], [0.085, 3.268, 6.232], [8.302, 5.62, 12.732], [3.455, 6.753, 11.78], [8.351, 9.051, 7.476], [9.152, 0.88, 8.062], [5.559, 10.349, 6.853], [1.887, 8.705, 16.665], [1.384, 5.452, 12.539], [2.138, 6.81, 7.496], [0.877, 7.753, 11.334], [9.758, 9.269, 9.718], [5.257, 1.923, 11.593], [0.419, 3.126, 12.603], [9.245, 4.48, 8.204], [2.243, 1.184, 7.887], [7.773, 6.522, 7.571], [7.902, 6.648, 11.58], [5.269, 9.057, 14.541], [9.147, 3.828, 6.696], [1.614, 5.299, 5.438], [4.03, 2.997, 11.382], [8.038, 7.598, 5.235], [1.598, 0.23, 5.485], [6.657, 4.666, 8.831], [1.607, 3.85, 6.242], [4.051, 5.562, 8.754], [10.165, 6.702, 6.6], [6.602, 9.758, 5.714], [6.698, 1.388, 10.897], [1.216, 6.734, 6.161], [1.524, 4.025, 14.698], [3.867, 8.675, 15.353], [5.073, 9.797, 9.62], [2.69, 1.112, 6.317], [4.859, 7.587, 11.714], [2.922, 6.139, 16.018], [10.085, 8.781, 11.247], [4.543, 8.575, 10.482], [3.132, 7.654, 16.436], [8.066, 5.465, 8.752], [4.848, 4.236, 10.747], [7.654, 1.463, 12.176], [8.619, 6.443, 6.199], [5.19, 9.317, 8.085], [2.451, 5.576, 8.509], [8.099, 9.102, 5.864], [5.43, 3.842, 21.99], [3.96, 7.343, 23.378], [2.664, 2.096, 23.753], [4.116, 7.598, 17.802], [5.106, 9.093, 23.803], [6.808, 5.62, 20.014], [3.444, 2.21, 16.293], [7.959, 3.844, 21.8], [6.645, 3.657, 18.279], [6.546, 5.593, 22.281], [1.295, 2.096, 22.278], [1.6, 2.112, 20.106], [9.41, 3.904, 18.117], [1.563, 5.435, 20.207], [1.297, 9.095, 22.276], [0.145, 5.475, 18.713], [10.358, 2.093, 23.804], [2.782, 0.368, 19.555], [8.219, 0.303, 14.507], [2.665, 9.098, 23.75], [2.663, 5.599, 23.752], [3.96, 0.343, 23.38], [8.072, 3.741, 19.765], [4.209, 4.101, 17.805], [2.985, 3.85, 19.629], [6.493, 0.414, 18.177], [9.352, 2.086, 20.029], [9.035, 1.195, 17.696], [5.49, 9.195, 18.5], [2.71, 7.345, 21.793], [4.07, 9.125, 19.913], [5.104, 5.592, 23.803], [0.583, 0.804, 15.056], [7.914, 5.596, 23.757], [4.018, 2.077, 19.434], [5.079, 2.067, 17.548], [0.18, 3.845, 21.991], [6.796, 9.152, 20.144], [0.181, 7.345, 21.99], [10.358, 9.094, 23.803], [9.21, 7.344, 23.383], [6.852, 2.085, 20.238], [1.243, 0.369, 18.059], [5.669, 5.517, 18.265], [9.306, 5.571, 20.144], [0.376, 8.78, 18.183], [3.958, 3.842, 23.381], [7.96, 0.344, 21.799], [6.497, 8.528, 15.406], [7.916, 2.096, 23.758], [7.961, 7.343, 21.799], [9.445, 0.298, 15.981], [4.081, 5.675, 19.747], [6.547, 2.095, 22.283], [1.537, 9.084, 20.018], [9.618, 8.971, 16.524], [6.601, 5.574, 16.503], [2.709, 0.345, 21.794], [5.432, 0.345, 21.991], [9.212, 0.343, 23.382], [0.181, 0.344, 21.987], [1.295, 5.596, 22.277], [2.947, 7.348, 19.731], [5.106, 2.093, 23.808], [6.548, 9.094, 22.28], [8.027, 0.512, 19.597], [5.434, 7.343, 21.99], [9.21, 3.844, 23.385], [7.915, 9.097, 23.756], [8.164, 7.414, 19.702], [2.707, 3.845, 21.797], [10.357, 5.595, 23.806], [1.546, 3.903, 18.065], [0.176, 2.173, 18.577], [1.453, 7.06, 18.399], [6.27, 2.351, 15.91], [2.614, 0.234, 15.901], [9.758, 1.328, 13.012], [5.158, 0.17, 14.42], [8.615, 2.975, 14.388], [4.001, 0.091, 17.766], [9.253, 9.241, 19.439], [6.689, 1.476, 14.148], [2.686, 4.145, 16.311], [9.448, 7.034, 18.098], [7.915, 3.819, 16.335], [3.229, 3.391, 12.737], [9.197, 5.488, 15.504], [4.014, 0.493, 9.565], [6.756, 7.533, 18.203], [8.042, 7.236, 16.171], [9.596, 4.623, 13.797]]}, "run_times": ["melt and quench of 2 cells with the learned potential PET-MAD, 64 runs (164 atoms): 2,066 to 5,312 s each on 4 vCPUs (AMD EPYC, Intel Xeon).", "r²SCAN relaxation, 128 runs (164 atoms): 88 to 698 s each on 16 vCPUs (AMD EPYC, Intel Xeon).", "HSE06 single point, 4 runs (164 atoms): 453 to 908 s each on 16 vCPUs (AMD EPYC, Intel Xeon)."]}